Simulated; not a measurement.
{"material": "amorphous Si₅₃Ca₄₇ oxynitride with 16% N", "nominal_atomic_percent": {"Ca": 19.45, "N": 9.38, "O": 49.24, "Si": 21.93}, "how_its_cells_were_made": "The learned potential PET-MAD-S 1.6 cooled 6 melts of about 103 atoms (starting temperature 3800 to 4300 K) at 83 to 95 K/ps, with its pressure corrected to DFT's, to 45% of their starting temperature, and then to 300 K in a few ps. VASP, in r²SCAN+rVV10 without spin, then relaxed each glass's atoms and volume at 0 K. Springs kept the hot anions from pairing. So fast a quench leaves more disorder than a real glass has, and the composition may really crystallise or unmix.", "cell": "Number 6 of 6. One cell's values scatter about the glass's.", "atoms_in_the_cell": {"Ca": 20, "N": 10, "O": 49, "Si": 22}, "structure": {"method": "A learned potential's quench, last relaxed in r²SCAN+rVV10 by our DFT code.", "cubic_cell_side_angstrom": 10.973, "positions_angstrom": {"Ca": [[5.79, 9.23, 2.99], [0.62, 2.23, 2.34], [5.02, 7.25, 5.27], [2.66, 8.0, 2.48], [8.57, 0.22, 2.31], [3.25, 4.73, 3.45], [3.13, 2.66, 6.42], [7.61, 1.58, 10.6], [1.18, 4.31, 8.98], [10.77, 0.81, 5.38], [8.97, 10.42, 7.89], [1.78, 8.82, 5.78], [5.78, 1.89, 3.83], [8.48, 4.02, 2.46], [7.59, 7.1, 6.94], [9.09, 5.91, 10.27], [10.5, 6.59, 3.7], [8.95, 3.61, 7.81], [3.84, 2.15, 9.87], [10.46, 8.91, 10.57]], "N": [[6.62, 0.07, 6.68], [5.66, 9.43, 9.95], [4.32, 3.0, 1.94], [4.5, 6.59, 2.95], [5.25, 6.22, 0.07], [9.47, 8.88, 2.18], [1.09, 9.62, 1.28], [5.04, 1.52, 8.03], [2.25, 1.32, 0.94], [0.38, 4.1, 0.37]], "O": [[0.68, 0.08, 10.04], [1.87, 0.01, 5.09], [9.69, 8.05, 8.32], [6.48, 5.61, 5.8], [7.01, 0.03, 3.94], [4.25, 9.17, 1.4], [0.84, 5.3, 5.16], [6.89, 7.43, 2.15], [0.71, 8.59, 3.78], [9.08, 6.16, 1.82], [6.97, 2.32, 1.72], [10.24, 5.44, 8.28], [9.64, 6.76, 6.0], [8.09, 7.96, 0.01], [4.41, 5.06, 9.07], [6.87, 3.11, 6.71], [4.11, 9.8, 7.64], [4.83, 0.71, 0.6], [2.36, 4.67, 7.16], [8.73, 3.69, 10.48], [5.86, 3.51, 10.59], [6.84, 8.73, 5.19], [2.02, 2.03, 8.53], [8.4, 10.31, 10.03], [10.37, 3.84, 3.6], [4.77, 3.62, 5.12], [0.13, 6.81, 10.9], [5.68, 7.76, 7.67], [10.61, 2.41, 9.35], [3.83, 0.64, 3.14], [4.26, 0.63, 5.63], [6.94, 10.13, 1.16], [6.41, 4.84, 1.83], [0.02, 0.39, 7.59], [10.68, 0.14, 3.16], [1.03, 7.04, 7.19], [9.77, 1.87, 0.96], [7.25, 3.52, 4.25], [3.08, 10.31, 10.34], [3.6, 7.7, 9.3], [2.43, 5.67, 10.66], [10.56, 3.06, 6.18], [1.67, 2.92, 4.48], [7.96, 1.63, 8.41], [8.98, 10.4, 5.65], [3.75, 9.28, 4.39], [1.45, 5.96, 2.2], [7.19, 5.37, 9.01], [2.88, 6.8, 5.47]], "Si": [[3.33, 10.83, 4.49], [1.77, 10.79, 0.31], [4.81, 8.63, 8.64], [1.87, 5.9, 6.3], [7.41, 10.24, 5.33], [3.72, 1.44, 1.68], [0.02, 9.57, 2.63], [7.25, 9.41, 10.73], [0.66, 1.19, 8.81], [5.64, 6.34, 1.8], [4.93, 0.12, 7.07], [1.0, 5.66, 0.67], [3.82, 6.28, 10.07], [6.65, 1.67, 7.48], [8.46, 7.65, 1.66], [10.16, 3.04, 10.86], [10.36, 6.84, 7.44], [5.82, 3.4, 1.31], [0.32, 3.74, 4.92], [4.52, 10.08, 0.14], [6.32, 4.08, 5.44], [5.89, 5.05, 9.85]]}}, "density": {"method": "The volume that VASP's r²SCAN+rVV10 gave after the learned potential's quench.", "known_error": "It was 4% from the measured density (root mean square) in 45 oxide glasses and dense films.", "g_per_cm3": 2.95}, "thermal_conductivity": {"method": "Calculated by the harmonic theory of Allen and Feldman, in r²SCAN+rVV10 without spin, by our plane-wave PAW DFT code. That relaxed the cell's atoms again at its volume, to 0.003 eV/Å, and found its force constants by perturbation theory, at 500 eV and Γ. They were interpolated to 4×4×4 wavevectors, with the long-ranged forces of the Born charges. A mode's diffusivity sums its couplings to the others by the heat flux, and we gave that sum's delta function a Gaussian's standard deviation of 1.3 meV, which is four spacings of the lower half of the modes. The modes have Bose–Einstein statistics, and the structure is frozen at every temperature. Anharmonicity, the long free paths of sound waves, any electrons' heat and a film's interfaces are left out.", "known_error": "It usually reads low, and it failed its check on films. For about 55 bulk oxide glasses at room temperature, it gave a median 0.8 of the measured value, and 0.65 to 1.1 for eight in ten. About a quarter of those were measured as diffusivities, which we multiplied by our own heat capacities. For 19 oxide and nitride films the median was 0.8 too, but that range was 0.5 to 1.6, and it predicted the changes between one laboratory's films no better than assuming none. In–Zn and In–Ga–Zn oxides read 0.45 to 0.75, and no oxide of Hf or Zr could be checked. Other temperatures are nearly unchecked, and the cold values can be much lower still, as Si₃N₄'s was at 100 K.", "at_300_k_w_per_m_k": 0.903, "along_x_y_and_z_at_300_k_w_per_m_k": [0.972, 0.903, 0.833], "by_temperature_w_per_m_k": {"100 K": 0.474, "150 K": 0.654, "200 K": 0.769, "250 K": 0.847, "300 K": 0.903, "400 K": 0.976, "500 K": 1.02, "600 K": 1.05}}, "dielectric_response": {"method": "Perturbation theory in r²SCAN+rVV10 by our DFT code, on a shifted 2×2×2 mesh, with the ions' part from the harmonic modes at Γ. One soft mode can dominate that part in a cell.", "known_error": "These weren't themselves checked against measurements. In 356 oxide cells both constants were a median 2% above those of a method in VASP, whose static constant erred by about 25% against measured oxides. That one was 1.6 to 1.8 times too high for five of nine films with much La or Zr, and only 0.4 to 0.6 of the four highest measured constants, those of Nb₂O₅, SrTa₂O₆, LaLuO₃ and a bismuth borate.", "electronic_dielectric_constant": 2.98, "static_dielectric_constant": 9.84, "mean_born_charges_e": {"Ca": 2.38, "N": -2.19, "O": -1.89, "Si": 3.03}}, "run_times": ["r²SCAN+rVV10 relaxation, perturbation theory with a field and Allen–Feldman sums in our DFT code (101 atoms): 505 s on 16 vCPUs (AMD EPYC)."]}